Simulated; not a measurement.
{"formula": "Rb2NaVOF5", "space_group": "I4mm", "property": "effective masses", "method": {"name": "r²SCAN+U without spin–orbit coupling or phonons, as the bare bands' conductivity masses, averaged over each edge's carriers at 300 K", "program": "The DFT code and BoltzTraP2 26.3.1"}, "notes": ["A carrier's mass is the harmonic mean over directions.", "The distance to the next band is the least at one k-point, among the states within 0.1 eV of the edge.", "A density-of-states mass is that of one band with both spins which would hold as many carriers.", "The moments are held in their order, which a real crystal may have lost at 300 K. Another order, even of nearly the same energy, can halve or double a heavy mass.", "Values are capped at 50 mₑ. A heavier mass is only rough, and the interpolation's noise can make it far too light.", "These masses can depend strongly on the U, and with the same U two codes differed by a quarter in one of our tests. Real carriers in such a crystal may hop as small polarons, which are left out.", "Coordinates of k are in the reciprocal axes of the conventional cell.", "The remaining notes are on the crystal's structure and ground state.", "In our tests on five chlorides and bromides, the gap in r²SCAN with a U was up to 1.5 eV too narrow. We have tested no fluoride, whose gap may be several eV too narrow.", "r²SCAN+U can choose the wrong magnetic order, or give one to a crystal that really has none.", "A U can give moments to a compound with one d electron that really has none, as it does the metal SrVO₃, and VO₂, whose ions really pair."], "caution": "Some of these results are doubtful; see the notes after them.", "structure": {"cell": {"a": 5.979, "c": 8.342}, "sites": [["Rb", "4b", 0, 0.5, 0], ["Na", "2a", 0, 0, 0.2486], ["V", "2a", 0, 0, 0.7335], ["O", "2a", 0, 0, 0.5369], ["F", "2a", 0, 0, 0.9765], ["F", "8c", 0.229, 0.229, 0.7574]], "relaxed_in": "r²SCAN+U (U = 1 eV on V)", "starting_structure": "a calculated one from the Alexandria database"}, "values": {"electron_mass_mₑ": 18, "electron_masses_by_direction_mₑ": {"in the ab plane": 17, "along c": 19}, "electron_density_of_states_mass_mₑ": 11, "effective_density_of_conduction_states_at_300_K_per_cm3": 9e+20, "conduction_bottom_at": "zone-boundary point k = (0.5, 0.5, 0)", "distance_to_the_next_conduction_band_of_its_spin_eV": 0.0, "distance_to_the_conduction_bottom_of_the_other_spin_eV": 0.79, "hole_mass_mₑ": 19, "hole_masses_by_direction_mₑ": {"in the ab plane": 13, "along c": "over 50"}, "hole_density_of_states_mass_mₑ": 13, "effective_density_of_valence_states_at_300_K_per_cm3": 1.2e+21, "valence_top_at": "zone-boundary point k = (0.5, 0.5, 0.5)", "distance_to_the_next_valence_band_of_its_spin_eV": 2.18, "distance_to_the_valence_top_of_the_other_spin_eV": 2.36}, "ground_state": {"method": "r²SCAN+U", "program": "dft", "energy_above_hull_meV_per_atom": 0, "magnetic_order": "ferromagnetic", "kind_of_order_is_decided_in_this_method": false}, "notes_on_the_results": {"notes": ["The valence band comes within 0.02 eV of its top at the zone-boundary point k = (0.5, 0.5, 0) too.", "Holes, whose edge lies at the zone-boundary point k = (0.5, 0.5, 0.5): 12.7 mₑ in the ab plane and 740 along c, with a harmonic mean of 18.9. Their band comes within 0.02 eV of that edge at the zone-boundary point k = (0.5, 0.5, 0), where the gap counts as direct. Their density-of-states mass, that of one band with both spins which would hold as many carriers as all their valleys do, is 12.9 mₑ. At the edge's own wavevector, the next band of its spin lies 2.48 eV lower. Among the states within 0.1 eV of the edge, that vertical distance falls to about 2.18 eV. The other spin's edge lies about 2.36 eV lower.", "The gap of these bands, 2.34 eV, is well under HSE06's, 4.18, but HSE06 can overstate the gaps of such compounds, so either may be the nearer.", "The remaining notes are on the crystal's structure and ground state.", "The magnetic order is undecided, since the lowest states are too close to rank with confidence.", "The gap depends on the order: in r²SCAN+U and on the same k-points, another state, with opposed spins and no net moment, has a gap that is 0.10 eV wider."], "on_the_method": {"known_error": "We have no test on magnets or on bands as narrow as its electrons' and holes', whose masses depend strongly on the functional and the U, and whose real carriers often hop as small polarons."}}, "run_times": {"this_property": ["r²SCAN+U single point with band energies, 4 runs (10 atoms, 384 k-points, spin-polarised): from 14 s (bands at 40 k-points) to 63 s (bands at 320 k-points) on 16 vCPUs (Intel Xeon), summing to 2.1 min.", "r²SCAN+U single point with band energies (10 atoms, 384 k-points, bands at 1 k-point, spin-polarised): 30 s on 4 vCPUs (Intel Xeon).", "BoltzTraP2, band interpolation and Boltzmann transport (10 atoms, 3 bands, 77 irreducible k-points): 4 s on 4 vCPUs (AMD EPYC).", "Together these used 36 vCPU-minutes."]}}